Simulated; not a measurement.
{"formula": "Tl2InNpBr8", "space_group": "P2/m", "property": "relaxed structure and formation energy", "method": {"name": "r²SCAN+U (U = 1 eV on Np)", "program": "dft", "known_error": "On 18 oxides and halides of Np and Pu in our tests, each left out of the fit of its elements' energies, it missed measured formation enthalpies by 0.04 eV per atom on average, but, partly against estimated enthalpies, it put some halides 0.05 to 0.27 too low."}, "notes": ["A learned potential took the relaxation's first steps, and DFT finished it. No distortion of lower symmetry was looked for, except any that an order of spins or orbitals brings, so the crystal may be unstable against one.", "The values with spin–orbit coupling rest on a further run, with no atom moved and the spins started along c. All the others leave it out.", "The hull is built from a list of measured and predicted phases of these elements, in the same method. Most of those were relaxed by a learned potential and then loosely by DFT, which in a few left the potential's cell as it was.", "The energies of the metals with a U, and of O₂, F₂ and Cl₂, each have a shift that is fitted to measured formation enthalpies.", "In our tests on halides, partly against estimated enthalpies, the method favoured trivalent Np too much, by up to 0.25 eV per atom, which bears on the energy above the hull.", "A label such as Br1 counts that element's sites, in the structure's order.", "Our list of phases has no other structure of this formula, so none was compared.", "The moments on neptunium are the spins alone, without the orbital moment, which opposes the spin and is usually as large or larger. The real moments on neptunium, and their order, may be quite different, or they may vanish.", "Neptunium has no stable isotope, so this crystal is radioactive.", "The formation energy isn't corrected for spin–orbit coupling.", "In our tests on NpO₂ and PuO₂, the gap in r²SCAN+U was 0.9 to 1.4 eV too narrow (against the measured gaps in McCleskey et al., J. Appl. Phys. 113, 013515, 2013).", "With spin–orbit coupling a gap in r²SCAN+U is usually too narrow, so it needn't be nearer the real one than the gap without.", "r²SCAN+U can choose the wrong magnetic order, or give one to a crystal that really has none."], "caution": "Some of these results are doubtful; see the notes after them.", "structure": {"cell": {"a": 6.979, "b": 8.587, "c": 7.491, "beta": 91.66}, "sites": [["Tl", "2i", 0, 0.2378, 0], ["In", "1g", 0.5, 0, 0.5], ["Np", "1h", 0.5, 0.5, 0.5], ["Br", "2m", 0.3136, 0, 0.1992], ["Br", "2n", 0.2731, 0.5, 0.1719], ["Br", "4o", 0.2657, 0.2384, 0.6261]], "relaxed_in": "r²SCAN+U (U = 1 eV on Np)", "before_relaxation": {"source": "a calculated one from the Alexandria database", "space_group": "P2/m", "cell": {"a": 7.017, "b": 8.736, "c": 7.562, "beta": 92.1}, "sites": [["Tl", "2i", 0, 0.2416, 0], ["In", "1g", 0.5, 0, 0.5], ["Np", "1h", 0.5, 0.5, 0.5], ["Br", "2m", 0.3007, 0, 0.1988], ["Br", "2n", 0.2767, 0.5, 0.1793], ["Br", "4o", 0.2736, 0.2454, 0.6273]]}}, "values": {"formation_energy_eV_per_atom": -1.277, "energy_above_hull_meV_per_atom": 75, "band_gap_eV": 1.6, "gap_is_direct": false, "least_direct_gap_eV": 1.71, "density_g_per_cm3": 5.18, "volume_Å3_per_atom": 37.39, "magnetic_order": "ferromagnetic", "kind_of_order_is_decided_in_this_method": false, "net_moment_μB_per_formula_unit": 4.0, "band_gap_with_spin_orbit_eV": 1.32, "dimensions_of_bonding": 3, "is_polar": false, "nearest_neighbours_Å": {"In–Br": 2.57, "Np–Br": 2.89, "Tl–Br": 3.2}, "neighbours": {"Tl": "6 Br (2 at 3.20, 2 at 3.32 and 2 at 3.40 Å) [TlBr₆ octahedron, angles 83 to 104°]", "In": "6 Br (2 at 2.57 and 4 at 2.80 Å) [InBr₆ octahedron, angles 86 to 94°]", "Np": "6 Br (2 at 2.89 and 4 at 2.95 Å) [NpBr₆ octahedron, angles 81 to 99°]", "Br1": "1 In at 2.57 Å and 2 Tl at 3.32 Å", "Br2": "1 Np at 2.89 Å and 2 Tl at 3.20 Å", "Br3": "1 In at 2.80 Å, 1 Np at 2.95 Å and 1 Tl at 3.40 Å"}, "lowest_mixture_of_other_formulas": [{"formula": "Tl2NpBr5", "space_group": "Pnma", "share_of_atoms": 0.667, "formation_energy_eV_per_atom": -1.516, "structure_is_by_analogy": true}, {"formula": "InBr3", "space_group": "C2/m", "share_of_atoms": 0.333, "formation_energy_eV_per_atom": -1.024, "structure_is_from": "the Materials Project"}], "energy_above_that_mixture_meV_per_atom": 75}, "notes_on_the_results": {"notes": ["The lowest orders that were compared lie within 1 meV per magnetic atom of each other, so in this method the crystal would order only below about 10 K, if at all, unless other pairs of spins couple more strongly.", "Through its 6 Br, Tl shares edges with 2 Tl, and corners with 4 In and 4 Np. Through its 6 Br, In shares edges with 2 Np, and corners with 8 Tl. Through its 6 Br, Np shares edges with 2 In, and corners with 8 Tl.", "The formation energy is relative to hcp Tl, tetragonal In, Np's fitted energy and solid Br₂.", "The magnetic order is undecided, since the lowest states are too close to rank with confidence.", "The gap depends on the order: in r²SCAN+U and on the same k-points, another state, with opposed spins and no net moment, has a gap that is 0.05 eV wider.", "Occupations of the f shells' natural orbitals, out of 1 for each spin, with U = 1 eV on Np: Np, majority 1.00 × 3, 0.99, 0.05, 0.03, 0.01 and minority 0.04, 0.03 × 2, 0.01 × 3, 0.00. These 5f orbitals are found without spin–orbit coupling, which would mix them, so the real states are combinations of them.", "The electrons with a U may settle in several states, and this is the lowest that a search found in this cell.", "The band gap is indirect, from the zone-boundary point k = (0, 0, 0.5) to the zone-boundary point k = (0.5, 0, −0.5). Both edges of the gap belong to the majority spin. The least direct gap within one spin lies at the zone-boundary point k = (0.5, 0, −0.5). Here k is in the reciprocal axes of the conventional cell."]}, "run_times": {"relaxation_and_ground_state": ["The learned potential PET-OMat, first guess at the structure, which DFT may not use (12 atoms): 7 s on 4 vCPUs (AMD EPYC).", "r²SCAN+U single point, 13 runs (spin-polarised): from 11 s (12 atoms, 16 k-points, light settings) to 55 s (12 atoms, 24 k-points) on 4 vCPUs, summing to 4.8 min.", "r²SCAN+U search for the lowest filling of the orbitals, 2 runs (12 atoms, 8 k-points, spin-polarised, light settings): 12 to 37 s each on 4 vCPUs.", "r²SCAN+U relaxation, 4 runs (spin-polarised): from 47 s (12 atoms, 96 k-points, 2 steps) to 4.6 min (12 atoms, 90 k-points, 2 steps) on 16 vCPUs, summing to 9.5 min.", "r²SCAN+U single point with band energies, 2 runs (12 atoms, 96 k-points, spin-polarised): 34 s (bands at 34 k-points) and 57 s (bands at 72 k-points) on 16 vCPUs.", "r²SCAN+U single point with band energies (12 atoms, 16 k-points, bands at 13 k-points, spin-polarised): 22 s on 4 vCPUs (AMD EPYC).", "r²SCAN+U+SOC single point with band energies, 2 runs (12 atoms, 16 k-points): 80 s (bands at 13 k-points) and 5.7 min (with a search for the band edges over many further k-points) on 16 vCPUs.", "Together these used 5.2 vCPU-hours."]}}